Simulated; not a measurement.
{"formula": "LaNiPdGe2", "space_group": "I-4m2", "property": "plasma frequency and Fermi velocity", "method": {"name": "r²SCAN", "program": "The DFT code and BoltzTraP2 26.3.1", "known_error": "In our tests on 28 metals, its plasma frequencies missed the measured ones by 13% in the median and were mostly too high, most of all in the magnets Fe and FeSn, at 1.7 and 2.6 times the measured."}, "notes": ["BoltzTraP2 interpolated the bands from 180 irreducible k-points. The sums over the Fermi surface are at 300 K, without spin–orbit coupling. The plasma frequency is Drude's, unscreened. All electrons are taken to have one mean free path λ, which isn't calculated. Correlations that make electrons heavier are left out."], "caution": "The crystal's structure or ground state is in some doubt; see the notes after the results.", "structure": {"cell": {"a": 4.289, "c": 10.043}, "sites": [["La", "2a", 0, 0, 0], ["Ni", "2c", 0, 0.5, 0.25], ["Pd", "2d", 0, 0.5, 0.75], ["Ge", "4e", 0, 0, 0.3713]], "relaxed_in": "r²SCAN", "starting_structure": "a calculated one from the Alexandria database"}, "values": {"plasma_frequency_eV": 4.62, "rms_fermi_velocity_1e5_m_per_s": 4.86, "resistivity_times_mean_free_path_1e-16_ohm_m2": 12.3, "lowest_plasma_frequency_eV": 4.18, "highest_plasma_frequency_eV": 5.39, "resistivity_times_mean_free_path_along_best_axis_1e-16_ohm_m2": 10.0, "resistivity_times_mean_free_path_along_worst_axis_1e-16_ohm_m2": 13.9}, "ground_state": {"method": "r²SCAN", "program": "dft", "energy_above_hull_meV_per_atom": 51, "magnetic_order": "none"}, "notes_on_the_results": {"notes": ["The plasma frequency is 4.18 eV in the ab plane and 5.39 along c, with a root mean square of 4.62. On their own k-mesh, these sums have 0.64 states per eV and atom at the Fermi level.", "The resistivity times λ is 13.9 × 10⁻¹⁶ Ω m² in the ab plane and 10.0 along c, with a harmonic mean of 12.3.", "The remaining notes are on the crystal's structure and ground state.", "The crystal lies 51 meV per atom above another structure of this formula, one built by analogy with a form of LaPdPtGe₂, in space group P4/nmm."]}, "run_times": {"this_property": ["r²SCAN single point with band energies, 3 runs (5 atoms, 512 k-points): from 23 s (bands at 89 k-points) to 50 s (bands at 320 k-points) on 4 vCPUs (Intel Xeon), summing to 97 s.", "BoltzTraP2, band interpolation and Boltzmann transport, 2 runs (5 atoms, 4 bands): 7 s (89 irreducible k-points) and 8 s (180 irreducible k-points) on 4 vCPUs (Intel Xeon).", "Together these used 7.5 vCPU-minutes."]}}